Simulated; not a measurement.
{"formula": "CaAu6Sn2", "space_group": "P4/mmm", "property": "electric field gradients and quadrupole couplings", "method": {"name": "r²SCAN", "program": "dft", "known_error": "These runs use's own PAW data, which differ from the ground state's."}, "notes": ["The gradients are for atoms at rest. Vzz is the tensor's principal value of largest size. A coupling is the size of eQVzz/h, for the isotope's tabulated quadrupole moment Q (Stone, IAEA, INDC(NDS)-0833, 2021). A site's number counts its element's sites in the structure's order.", "Spin–orbit coupling is left out, which can move the gradients at and beside Au and Sn. In our tests it moved some heavy elements' by next to nothing, and Bi's in Bi₂Se₃ by over half."], "caution": "Some of these results are doubtful; see the notes after them.", "values": {"sites": {"Ca": {"Vzz_1e21_V_per_m2": -0.5, "asymmetry": 0.0, "isotope": "43Ca", "quadrupole_coupling_size_MHz": 0.498, "highest_NQR_line_MHz": 0.107}, "Au1": {"Vzz_1e21_V_per_m2": 4.95, "asymmetry": 0.0, "Vzz_axis": "along c", "isotope": "197Au", "quadrupole_coupling_size_MHz": 65.5, "highest_NQR_line_MHz": 32.7}, "Au2": {"Vzz_1e21_V_per_m2": 4.72, "asymmetry": 0.0, "Vzz_axis": "along c (towards a neighbouring Sn)", "isotope": "197Au", "quadrupole_coupling_size_MHz": 62.4, "highest_NQR_line_MHz": 31.2}, "Au3": {"Vzz_1e21_V_per_m2": 8.26, "asymmetry": 0.12, "Vzz_axis": "at right angles to c", "isotope": "197Au", "quadrupole_coupling_size_MHz": 109, "highest_NQR_line_MHz": 54.8}, "Sn": {"Vzz_1e21_V_per_m2": 5.75, "asymmetry": 0.0}}}, "structure": {"cell": {"a": 4.734, "c": 8.676}, "sites": [["Ca", "1a", 0, 0, 0], ["Au", "1b", 0, 0, 0.5], ["Au", "1d", 0.5, 0.5, 0.5], ["Au", "4i", 0, 0.5, 0.3095], ["Sn", "2h", 0.5, 0.5, 0.1598]], "relaxed_in": "r²SCAN", "starting_structure": "a guess, made by putting other elements into a known structure and scaling its cell"}, "ground_state": {"method": "r²SCAN", "program": "dft", "energy_above_hull_meV_per_atom": 122, "magnetic_order": "none"}, "notes_on_the_results": {"notes": ["By Löwdin's projections in the DFT code, Au1's d orbitals hold 9.81 electrons, and dxy + dx²−y² − (dxz + dyz)/2 − dz² is −0.01, with z along the axis of Vzz; Au2's d orbitals hold 9.74 electrons, and dxy + dx²−y² − (dxz + dyz)/2 − dz² is +0.04, with z along the axis of Vzz; Au3's d orbitals hold 9.72 electrons, and dxy + dx²−y² − (dxz + dyz)/2 − dz² is −0.07, with z along the axis of Vzz. These counts move charge from anions to cations, so they compare only between sites with like neighbours, and to about 0.03 electron. A positive imbalance makes Vzz more positive, but uneven p orbitals, which aren't counted, often outweigh it.", "The gradient at Au1, Au2 and Au3 is less sure than the known error says. Those of linear gold(I) were 11 to 38% too small, and those of square-planar gold(III) up to 1.9 mm/s off, most of all where the measured one is near zero.", "At Ca and Sn, a coarser mesh of k-points may change the gradient by up to a quarter, or by 0.04 × 10²¹ V/m² where it is small."]}, "run_times": {"this_property": ["r²SCAN single point with electric field gradients (9 atoms, 2,016 k-points): 1.9 min on 4 vCPUs (Intel Xeon).", "r²SCAN single point with electric field gradients on a coarser k-mesh as a check (9 atoms, 968 k-points): 2.4 min on 4 vCPUs (Intel Xeon).", "r²SCAN single point (9 atoms, 486 k-points): 25 s on 4 vCPUs (AMD EPYC).", "Together these used 19 vCPU-minutes."]}}